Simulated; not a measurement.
{"formula": "BaZn(CO3)2", "space_group": "R-3", "property": "infrared spectrum", "method": {"name": "r²SCAN, from the harmonic vibrations at Γ and the Born charges", "program": "dft", "known_error": "In our tests of r²SCAN on 200 measured infrared and Raman lines of 41 crystals, half of the frequencies were within 1.6% and nine in ten within 7%, soft ones worst, but no intensity was compared with a measurement."}, "notes": ["By symmetry, the optical modes are 4Ag + 4Eg, seen in Raman spectra alone; and 5Au + 5Eu, seen in infrared spectra alone.", "Only a few kinds of bond are examined in naming a mode's motion, so it may also stretch others.", "The lines are at their harmonic, transverse frequencies, and a negative one is imaginary. Stability away from Γ wasn't calculated. Intensities are areas, averaged over directions and for a mole of the formula as it's written. A relative one has the largest as 100, and is null where symmetry forbids the line. Brackets give the direction of the field that is absorbed. Only the main shares of the kinetic energy are given.", "The remaining notes are on the crystal's structure and ground state.", "The gap in r²SCAN is typically 20 to 30% too narrow, by our tests."], "caution": "Some of these results are doubtful; see the notes after them.", "values": {"infrared_active_lines": 10, "strongest_line_cm-1": null, "as_calculated_for_the_unstable_structure": {"strongest_line_cm-1": 1413, "its_intensity_km_per_mol": 6101, "total_intensity_km_per_mol": 7579, "highest_polar_longitudinal_frequency_cm-1": 1552, "lines": [{"frequency_cm-1": -46, "symmetry": "Au (∥ c)", "relative_intensity": 1, "raman_active": false, "kinetic_energy": "O 70%, Ba 26%"}, {"frequency_cm-1": 95, "symmetry": "Eu (⊥ c)", "relative_intensity": 2, "raman_active": false, "kinetic_energy": "Ba 47%, O 32%, Zn 17%"}, {"frequency_cm-1": 107, "symmetry": "Eg", "relative_intensity": null, "raman_active": true, "kinetic_energy": "O 86%", "motion": "shifts CO₃ groups"}, {"frequency_cm-1": 107, "symmetry": "Ag", "relative_intensity": null, "raman_active": true, "kinetic_energy": "O 96%", "motion": "turns CO₃ groups"}, {"frequency_cm-1": 154, "symmetry": "Eu (⊥ c)", "relative_intensity": 7, "raman_active": false, "kinetic_energy": "Zn 46%, O 44%"}, {"frequency_cm-1": 190, "symmetry": "Au (∥ c)", "relative_intensity": 0, "raman_active": false, "kinetic_energy": "Zn 39%, Ba 31%, O 30%"}, {"frequency_cm-1": 249, "symmetry": "Au (∥ c)", "relative_intensity": 4, "raman_active": false, "kinetic_energy": "O 50%, Zn 41%", "motion": "stretches Zn–O"}, {"frequency_cm-1": 256, "symmetry": "Eg", "relative_intensity": null, "raman_active": true, "kinetic_energy": "O 96%", "motion": "turns CO₃ groups"}, {"frequency_cm-1": 260, "symmetry": "Eu (⊥ c)", "relative_intensity": 7, "raman_active": false, "kinetic_energy": "O 78%, Zn 16%", "motion": "turns CO₃ groups"}, {"frequency_cm-1": 318, "symmetry": "Ag", "relative_intensity": null, "raman_active": true, "kinetic_energy": "O 80%, C 20%", "motion": "shifts CO₃ groups"}, {"frequency_cm-1": 692, "symmetry": "Eg", "relative_intensity": null, "raman_active": true, "kinetic_energy": "O 93%", "motion": "bends CO₃ groups"}, {"frequency_cm-1": 692, "symmetry": "Eu (⊥ c)", "relative_intensity": 0, "raman_active": false, "kinetic_energy": "O 91%", "motion": "bends CO₃ groups"}, {"frequency_cm-1": 859, "symmetry": "Au (∥ c)", "relative_intensity": 2, "raman_active": false, "kinetic_energy": "C 79%, O 21%", "motion": "bends CO₃ groups"}, {"frequency_cm-1": 866, "symmetry": "Ag", "relative_intensity": null, "raman_active": true, "kinetic_energy": "C 77%, O 23%", "motion": "bends CO₃ groups"}, {"frequency_cm-1": 1105, "symmetry": "Au (∥ c)", "relative_intensity": 0, "raman_active": false, "kinetic_energy": "O 100%", "motion": "stretches C–O symmetrically"}, {"frequency_cm-1": 1109, "symmetry": "Ag", "relative_intensity": null, "raman_active": true, "kinetic_energy": "O 100%", "motion": "stretches C–O symmetrically"}, {"frequency_cm-1": 1413, "symmetry": "Eg", "relative_intensity": null, "raman_active": true, "kinetic_energy": "C 75%, O 25%", "motion": "stretches C–O antisymmetrically"}, {"frequency_cm-1": 1413, "symmetry": "Eu (⊥ c)", "relative_intensity": 100, "raman_active": false, "kinetic_energy": "C 73%, O 27%", "motion": "stretches C–O antisymmetrically"}]}}, "structure": {"cell": {"a": 5.015, "c": 17.078}, "sites": [["Ba", "3a", 0, 0, 0], ["Zn", "3b", 0, 0, 0.5], ["C", "6c", 0, 0, 0.2378], ["O", "18f", 0.0442, 0.4673, 0.9069]], "relaxed_in": "r²SCAN", "starting_structure": "a calculated one, made by putting other elements into a structure from the Materials Project or the Crystallography Open Database and relaxing it with the learned potential PET-OMat"}, "ground_state": {"method": "r²SCAN", "program": "dft", "energy_above_hull_meV_per_atom": 25, "magnetic_order": "none"}, "notes_on_the_results": {"notes": ["No line or strength counts as a value, since the structure is unstable.", "The Born charges, as means over directions and each element's atoms, are 2.69 for Ba, 2.58 for Zn, 2.25 for C and −1.63 for O. A line's dipole needn't follow from the mean Born charges, since their principal values run from 0.18 to 3.29 for C and from −2.71 to −0.83 for O.", "An imaginary frequency means that in r²SCAN the crystal would distort along that vibration. Moving the atoms along the vibration at 46i cm⁻¹ would lower the space group to R3."]}, "run_times": {"this_property": ["r²SCAN DFPT Γ-point phonons, permittivity and Born charges with their ground state (10 atoms, 81 k-points, further k-points of its own for the field's response): 21 s on 16 vCPUs (Intel Xeon)."]}}